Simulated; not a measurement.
{"formula": "CaMgSi2O6", "space_group": "C2/c", "property": "elastic stiffness", "method": {"name": "r²SCAN, from the stresses under strains of about 1% with the atoms relaxed, at 0 K", "program": "dft", "known_error": "In our tests of r²SCAN on semiconductors and insulators without moments, the bulk modulus was typically 6% from the measured one (167 crystals), and the shear modulus 4%, mostly too high (57)."}, "notes": ["The constants are the independent ones, in Voigt's notation, with x along a and y in the plane of a and b.", "The first three moduli are a polycrystal's, as Hill's means of Reuss's and Voigt's bounds, and they give the sound speeds and the Debye temperature. The hydrostatic bulk modulus is a single crystal's, in the limit of zero pressure. The minimum conductivity is Cahill's estimate of what vibrations alone would carry in the same solid fully disordered, at high temperature, and isn't the crystal's.", "An elastically stable crystal can still have unstable vibrations.", "The remaining notes are on the crystal's structure and ground state.", "The gap in r²SCAN is typically 20 to 30% too narrow, by our tests."], "caution": "Some of these results are doubtful; see the notes after them.", "structure": {"cell": {"a": 10.012, "b": 9.699, "c": 5.505, "beta": 110.84}, "sites": [["Ca", "4e", 0, 0.107, 0.25], ["Mg", "4e", 0, 0.7601, 0.25], ["Si", "8f", 0.1996, 0.417, 0.1987], ["O", "8f", 0.1143, 0.2751, 0.1114], ["O", "8f", 0.1272, 0.096, 0.6861], ["O", "8f", 0.1547, 0.4882, 0.4315]], "relaxed_in": "r²SCAN", "starting_structure": "a calculated one from the Materials Project"}, "values": {"bulk_modulus_GPa": 87.7, "shear_modulus_GPa": 44.3, "young_modulus_GPa": 114, "poisson_ratio": 0.28, "elastically_stable": true, "elastic_constants_GPa": {"C11": 97.0, "C12": 75.2, "C13": 51.4, "C22": 126, "C23": 76.7, "C33": 290, "C44": 67.0, "C55": 42.4, "C66": 61.8, "C15": 28.4, "C25": 8.3, "C35": 13.8, "C46": 6.0}, "density_g_per_cm3": 2.88, "hydrostatic_bulk_modulus_GPa": 73.2, "bulk_modulus_bounds_GPa": [73.2, 102], "shear_modulus_bounds_GPa": [33.7, 54.9], "universal_anisotropy_index": 3.6, "bulk_over_shear_modulus": 1.98, "young_moduli_along_x_y_z_GPa": [39.1, 57.6, 242], "linear_compressibilities_along_x_y_z_per_TPa": [11.3, 0.75, 1.64], "longitudinal_sound_speed_km_per_s": 7.14, "transverse_sound_speed_km_per_s": 3.92, "mean_sound_speed_km_per_s": 4.37, "debye_temperature_K": 561, "minimum_lattice_thermal_conductivity_W_per_m_K": 1.5}, "measured": ["Measured: Debye temperature 662 K (298 K, from elastic constants).", "Measured: Poisson's ratio 0.26 (diopside).", "Measured: Poisson's ratio 0.26 (diopside, polycrystal, quasi-isotropic average).", "Measured: Young's modulus 160.3 GPa (diopside, isotropic mean value for mineral).", "Measured: Young's modulus 165 GPa (diopside, polycrystal, quasi-isotropic average).", "Measured: Young's modulus 170 GPa (diopside, sintered bioceramic).", "Measured: bulk modulus 114 GPa (298 K, adiabatic).", "Measured: bulk modulus 108 GPa (diopside, single crystal, 298 K).", "Measured: bulk modulus 113 GPa (diopside).", "Measured: density 3.277 g/cm³ (diopside, 298 K, X-ray diffraction).", "Measured: density 3.3 g/cm³ (diopside, monoclinic).", "Measured: longitudinal speed of sound 7860 m/s (diopside, isotropic Voigt-Reuss-Hill average from single-crystal elastic constants).", "Measured: longitudinal speed of sound 7.8 km/s (diopside, mean value for mineral).", "Measured: longitudinal speed of sound 7800 m/s (diopside, isotropic average, natural mineral).", "Measured: mean speed of sound 4.989 km/s (measured elastic constants).", "Measured: shear modulus 67 GPa (Ca-pyroxene).", "Measured: shear modulus 67 GPa (pyroxene, 300 K).", "Measured: shear modulus 64.9 GPa (diopside, single crystal, 298 K, isotropic average).", "Measured: transverse speed of sound 4.52 km/s (diopside, isotropic Voigt-Reuss-Hill average from single-crystal elastic constants).", "Measured: transverse speed of sound 4.39 km/s (diopside).", "Measured: transverse speed of sound 4390 m/s (diopside, isotropic average, natural mineral)."], "ground_state": {"method": "r²SCAN", "program": "dft", "energy_above_hull_meV_per_atom": 80, "magnetic_order": "none"}, "notes_on_the_results": {"notes": ["The crystal is so anisotropic that its polycrystal's moduli are only a rough guide.", "The remaining notes are on the crystal's structure and ground state.", "The crystal lies 80 meV per atom above another structure of this formula, a measured one (COD 1000007) in space group C2/c too but with its atoms arranged differently."]}, "run_times": {"this_property": ["r²SCAN relaxation in a fixed cell for the elastic constants, 9 runs (20 atoms, 75 k-points): from 9 s (1 step) to 22 s (6 steps) on 16 vCPUs (AMD EPYC), summing to 2.5 min."]}}